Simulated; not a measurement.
{"formula": "SrBi2O6", "space_group": "P-31m", "property": "barrier to an ion's migration", "of": {"ion": "Sr", "charge": 2, "mechanism": "vacancy", "path": "the easiest"}, "method": {"name": "r²SCAN in a supercell, on paths from nudged elastic bands in the learned potential PET-MAD", "program": "The DFT code, with UPET 0.3.1 and ASE 3.30 for the paths", "known_error": "For doubly charged ions in crystals without moments we have compared only four barriers with measurements, which plain r²SCAN missed by 0.1 to 0.3 eV, three of them too low."}, "notes": ["The barrier is the least energy, above the lowest form of one isolated vacancy, at which the hops that were found join into an endless path. The energy to make the vacancy, its binding to other defects, and zero-point motion are left out.", "The supercell has 54 atoms and repeats every 9.6 Å, with the crystal's lattice held. The vacancy is made by removing Sr²⁺, against a uniform background charge, so no polaron goes with it.", "The potential's own figures and the size corrections come from structures that the learned potential PET-MAD relaxed and DFT didn't. The potential was trained on r²SCAN, and has no notion of charge.", "Each energy has its own size correction, for the strain between the defect and its periodic copies, which the potential finds in a cell of 324 atoms. By a sum over point charges, the charge's interaction with its copies makes the barrier too high by about 2.4 eV divided by the static permittivity, which wasn't calculated.", "The search follows a limited number of forms and hops, and can miss a lower path.", "Fixed settings of the search for hops, unless a run says otherwise: BFGS relaxes the defect's forms to 0.015 eV/Å or for 150 steps, whichever comes first. Each hop is first relaxed halfway along, in up to 5 of the roomiest ways past the atoms in between. Only hops that may bear on a barrier, and a few more, get a band, by one of those ways. Another way gets one only if its middle lies below that band's top, so a lower way can be missed. A band starts with 5 to 9 images between its ends, and has springs of 1 eV/Å² and the improved tangent. FIRE moves it to 0.3 eV/Å or for 25 steps, and then, with its top image climbing and looser limits for the others, to 0.04 eV/Å or for 80 steps. A band that passes a resting place is split there. A top image that hasn't settled is then moved on its own, by BFGS. A hop is given up if its ends relax to other places, if over 0.12 eV/Å is left on its top image, or if an atom jumps over 2.2 Å between images. In a larger cell BFGS relaxes each form and saddle to 0.01 eV/Å or for 110 steps, with a saddle kept from moving along its unstable mode, or along its band if none is found. It counts as lost there if its fastest atom's distance to one of its 4 nearest neighbours changes by over 0.3 Å. Any band still running 120 minutes into the search is stopped, and so is any relaxation at 180 minutes.", "Fixed settings of the denser bands in PET-MAD: up to 12 hops that still have no saddle, and may decide the easiest path or the barrier that was asked for, get such bands from two starts, and keep the lower. Those have 7 to 35 images between their ends, whatever number the run has set, and springs of 5 eV/Å². FIRE moves them whole for up to 250 steps, and only then do their top images climb, by BFGS. They are given up 220 minutes into the search, and in this potential the search's other two limits on time are 180 minutes longer than usual.", "Fixed settings of DFT's correction of a hop: it takes up to 10 quasi-Newton steps, which start from the potential's force constants and move no atom over 0.2 Å. They end once the next is predicted to change the energy by under 0.02 eV, or 0.06 after the last that is allowed, and that change is added. A saddle whose first forces reach 0.15 eV/Å (rms) is also tested by a step off it, if any step is left.", "The values leave out spin–orbit coupling.", "The remaining notes are on the crystal's structure and ground state.", "The gap in r²SCAN is typically 20 to 30% too narrow, by our tests."], "caution": "The crystal's structure or ground state is in some doubt; see the notes after the results.", "values": {"barrier_eV": 2.44, "path_crosses_the_crystal": "in the ab plane", "hops_calculated_in_DFT": [{"between": "two Sr sites", "length_Å": 5.57, "direction": "along a", "saddle_above_the_lowest_form_eV": 2.44}], "neighbours_of_the_moving_ion": {"at_the_limiting_saddle": "4 O at 2.29 to 2.57 Å, 3 more O at 2.82 to 3.18 Å and 3 Bi at 3.26 to 3.80 Å", "nearest_other_atom_there": "O at 3.61 Å", "nearest_O_there_had_they_not_moved": "1.75 to 2.69 Å", "nearest_O_when_it_is_on_its_lattice_site": "6 at 2.56 Å"}, "size_correction_in_the_barrier_eV": -0.14, "by_the_learned_potential_alone": {"barrier_eV": 2.43, "energies_along_the_limiting_hop_without_size_correction_eV": [0.0, 0.29, 1.02, 2.05, 2.57, 2.51, 2.57, 1.96, 0.91, 0.2, 0.0], "limiting_hop_bows_by_Å": 1.1}}, "structure": {"cell": {"a": 5.571, "c": 5.369}, "sites": [["Sr", "1a", 0, 0, 0], ["Bi", "2d", "1/3", "2/3", 0.5], ["O", "6k", 0.3706, 0, 0.2831]], "relaxed_in": "r²SCAN", "starting_structure": "a measured one from the Crystallography Open Database"}, "ground_state": {"method": "r²SCAN", "program": "dft", "energy_above_hull_meV_per_atom": 21, "magnetic_order": "none"}, "notes_on_the_results": {"notes": ["For the vacancy, DFT's energy is that of a structure which the potential relaxed and DFT didn't, since DFT's forces on it were already small.", "In the potential, and before any correction for the cell's size, the limiting hop has a resting place on the way, 0.06 eV below the saddle.", "On the potential's vacancy and saddle, r²SCAN found forces of 0.09 eV/Å (rms). Relaxing the saddle in r²SCAN moved atoms by up to 0.04 Å. That took 1 step for the saddle.", "Of 2 candidate hops, the potential has a finished band for each. With no correction for the cell's size, it has the limiting hop's top at 2.57 eV. The lowest hop that this calculation left to the potential is one of 5.37 Å along c, with its top at 3.51 eV.", "Joining hops into one network in all three directions takes 2.90 eV, by a calculation that rests partly on structures which only the potential relaxed.", "In the supercell the potential has 2.57 eV for the saddle that limits its own easiest path, and on the same structures, with no atom moved, a second potential, PET-OMat, has 2.47 eV.", "The remaining notes are on the crystal's structure and ground state.", "Learned potentials relaxed some other structures of this formula and put them higher, and DFT didn't calculate them, so one may still be lower."]}, "run_times": {"this_property": ["The learned potential PET-MAD, relaxations and nudged elastic bands for a vacancy's hops, then single points of the smaller cell in PET-OMat (53 atoms, at least 2 paths, minima and saddles relaxed again with 323 atoms): 4.4 min on 16 vCPUs (AMD EPYC).", "The learned potential PET-MAD, finite-difference Hessian to precondition DFT's steps, 2 runs (53 atoms): 39 to 43 s each on 4 vCPUs.", "r²SCAN single point, 3 runs (53 atoms, 1 k-point, charged cell): 16 to 18 s each on 4 vCPUs (AMD EPYC), summing to 50 s.", "Together these used 79 vCPU-minutes."]}}